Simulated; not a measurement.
{"material": "amorphous SiO₂/largely crystalline HfO₂ with an oxide layer of P, at 10.9×10¹⁴ cations/cm²", "family": "thinner and thicker dipole layers between amorphous silica and largely crystalline hafnia", "design": {"dopant": "P", "codopant": null, "share": 50, "cations": 12}, "added_cations_1e14_per_cm2": {"P": 10.88}, "method": "Learned potentials made this structure. NEP89 quenched the two films, and PET-MAD relaxed them, and then, with every mass set to 25 u, melted the middle of the stack at 5000 K, held it at 3200 K for 4.5 ps, cooled it to 1400 K in 9 ps and then to 100 K, and relaxed it. r²SCAN at 500 eV (PAW, Γ point, dipole correction) then relaxed it for up to 12 steps, towards 0.12 eV/Å. Atoms tagged 0 stayed where the potentials put them, and those tagged 2 moved as one body. The undoped stacks' and crystalline oxides' values were calculated beforehand in the DFT code, with the same PAW files. A threshold shift is the vacuum step of a blank, which is the same stack with a layer of HfO₂, less this stack's. In trials with P alone, at eight cations a cell, no chain of bonds joined the silica to the hafnia in 3 of 16 cells. The shift of such a cell is that of two separate faces with the oxide between them, and not of a bonded gate stack. The blank's layer has as many cations as this one. What HSE06 adds to the blank is taken from a blank with eight. No cell was tested for whether bonds still join the silica to the hafnia.", "check_against_measurements": "At this dose the method failed its check. With La, Al and Y, mean shifts from the blank were 0.37 V off, where predicting no shift gives 0.29, though the three came out in the measured order. From the stack with no layer, which wasn't the check's zero, they were 0.20 V off. The measured values were interpolated or scaled from other doses, and the other elements and quantities are unchecked at this one. No measured shift was compared for P.", "limits": "There is no silicon channel, gate metal or fixed charge, and the layer was put at the interface by hand. The potentials have no explicit long-range electrostatics. PET-MAD's energies favour large dipoles more than r²SCAN's do, so it probably exaggerates differences between layers. The slab's free faces can set its gap. The melt's height is fixed by an assumed volume for each oxide, which the added thickness mostly repeats.", "note": "This is one small glass. Its step scatters from glass to glass by 0.6 to 1.2 V, depending on the layer, so only the mean of many is a prediction. A state's shares are as the DFT code divides it among the atoms, and another division would give other shares.", "zero_of_the_shifts": "The blank only adds HfO₂ to HfO₂, which should shift nothing, yet its vacuum step lies 0.41 ± 0.05 V from that of the stack with no layer, for an unknown cause. So the zero of these shifts is unsure by about that much, and those from the blank were mostly more negative than the measured ones.", "threshold_shift_of_all_cells_V": {"mean": -1.039, "standard_error": 0.156, "cells": 119, "mean_from_the_stack_with_no_layer": -0.634}, "r2SCAN": {"vacuum_step_hafnia_less_silica_eV": -2.131, "slab_gap_eV": 3.742, "highest_filled_state_shares": {"O": 0.94, "Si": 0.0, "Hf": 0.05, "P": 0.01}, "lowest_empty_state_shares": {"O": 0.41, "Si": 0.0, "Hf": 0.59, "P": 0.0}, "threshold_shift_V": 0.276, "largest_force_left_eV_per_angstrom": 0.084, "dopants": {"P": {"effective_coordination_number": 3.82, "oxygen_bond_angstrom": 1.532, "share_of_its_oxygens_on_Si": 0.18, "share_of_its_oxygens_on_Hf": 0.52}}, "Si_O_Si_bridges": 45, "oxygens_on_one_Si": 7, "O_O_bonds": 0}, "structure_from_the_learned_potentials": {"cell_angstrom": [10.5, 10.5, 32.0], "elements": "O O Si O O Si O Si Si O O O Si O O O O O O O O O O Si O O O O O Si Si O Si Si O O O O Si O O O O Si Si O Si Si Si O O Si Si O Si O O O Si O O O Si O Si O O Si O O O Si O O Hf O O O Hf O Hf O O O O O O Hf O O Hf O O O O O Hf O Hf O Hf O Hf O Hf Hf O Hf Hf Hf O Hf O O Hf O O Hf O Hf O Hf O O O O O O O O Hf Hf O Hf O O O O Hf O Hf O O O O P O O O P O O O P O P O P O O O O P P O O P O O O O O O P P O O O O O P O O O O P", "tags": "101110010000011110111100011001100101111000100010100000101101001000011010121221211211122112111121122211222212222121212122112212211112111222211212111111111111111111111111111111111111111111", "positions_angstrom": [[6.767, 7.452, 11.173], [4.267, 9.809, 8.615], [2.477, 2.937, 10.343], [10.409, 3.342, 13.531], [1.188, 2.895, 11.346], [1.011, 0.326, 6.568], [6.202, 9.382, 6.694], [7.061, 10.428, 11.444], [4.406, 6.244, 7.036], [1.91, 1.123, 5.466], [3.037, 5.492, 7.427], [6.726, 3.792, 5.007], [10.164, 8.204, 6.455], [1.139, 6.51, 9.825], [5.779, 10.476, 14.791], [1.834, 9.982, 13.097], [8.921, 3.286, 11.292], [7.624, 4.59, 7.425], [2.231, 9.562, 10.394], [4.219, 4.406, 15.968], [3.782, 3.712, 11.012], [2.9, 1.456, 9.793], [8.337, 10.475, 7.685], [10.288, 6.881, 8.996], [7.386, 8.302, 8.734], [1.926, 3.881, 9.154], [8.252, 9.611, 10.723], [5.408, 3.419, 7.288], [9.9, 5.67, 7.99], [2.281, 8.92, 11.886], [5.362, 7.944, 11.955], [10.489, 1.35, 7.273], [3.357, 1.663, 5.993], [1.147, 6.286, 11.443], [8.288, 2.269, 6.353], [10.449, 5.275, 11.819], [2.442, 5.572, 12.096], [4.527, 2.092, 15.008], [7.89, 8.099, 10.235], [9.252, 4.658, 5.503], [2.946, 2.609, 7.274], [0.332, 9.541, 5.842], [3.745, 8.337, 12.157], [2.288, 4.052, 7.602], [7.985, 3.82, 6.035], [8.599, 2.178, 8.989], [7.803, 2.704, 10.28], [4.647, 9.438, 7.074], [2.824, 10.436, 9.158], [0.233, 6.815, 5.82], [1.908, 10.267, 7.792], [6.268, 4.406, 8.278], [8.918, 1.454, 7.591], [4.84, 5.424, 5.671], [0.791, 2.771, 14.716], [10.433, 8.205, 8.069], [1.129, 7.785, 12.055], [6.678, 3.785, 9.731], [7.622, 9.087, 7.348], [9.18, 7.138, 10.148], [4.16, 0.255, 6.221], [5.475, 5.844, 8.245], [10.359, 3.656, 11.938], [4.175, 7.852, 6.827], [10.364, 5.351, 6.458], [8.543, 8.26, 6.295], [1.026, 4.237, 6.601], [3.938, 4.991, 12.052], [5.977, 8.278, 13.585], [4.233, 2.712, 5.077], [7.009, 1.474, 11.003], [5.255, 3.833, 5.692], [0.338, 7.541, 23.348], [6.635, 0.784, 26.933], [6.104, 2.511, 22.796], [6.638, 4.283, 26.943], [1.384, 0.782, 26.934], [0.115, 0.797, 23.353], [2.679, 9.524, 26.564], [3.246, 8.161, 20.604], [6.471, 6.172, 22.743], [9.405, 2.531, 25.174], [7.45, 2.084, 18.773], [7.508, 10.301, 13.066], [1.184, 2.448, 21.548], [9.077, 7.783, 26.986], [6.683, 6.03, 24.981], [2.609, 2.521, 22.961], [4.267, 2.362, 22.085], [6.68, 9.533, 24.976], [2.205, 6.289, 23.117], [3.056, 3.392, 19.464], [2.854, 4.462, 23.175], [5.578, 4.404, 23.381], [6.684, 2.54, 24.979], [1.248, 7.544, 19.031], [3.788, 4.591, 18.139], [1.432, 6.028, 24.981], [2.682, 2.527, 26.567], [6.636, 7.785, 26.935], [7.285, 9.796, 22.704], [10.416, 4.281, 23.275], [7.931, 9.53, 26.56], [4.152, 9.526, 25.174], [0.018, 0.781, 25.46], [7.932, 2.529, 26.564], [8.033, 7.674, 22.713], [7.932, 6.03, 26.566], [2.681, 6.025, 26.569], [0.017, 7.78, 25.46], [3.825, 7.777, 26.991], [4.167, 9.395, 21.978], [3.83, 4.276, 26.993], [2.835, 8.183, 23.092], [5.266, 7.778, 25.464], [1.662, 6.328, 21.196], [4.154, 6.028, 25.181], [9.746, 2.502, 22.507], [1.384, 7.777, 26.936], [0.021, 4.281, 25.464], [8.057, 4.974, 22.49], [1.23, 9.543, 22.928], [9.076, 0.778, 26.985], [9.403, 9.532, 25.168], [6.328, 6.201, 20.655], [3.824, 0.772, 26.987], [1.434, 2.537, 24.98], [5.59, 0.557, 23.367], [9.581, 6.422, 20.368], [9.028, 2.927, 20.579], [9.753, 7.181, 18.535], [5.271, 4.28, 25.468], [0.478, 3.126, 18.488], [1.727, 1.963, 19.583], [7.663, 4.546, 19.228], [4.157, 2.53, 25.18], [1.43, 9.528, 24.977], [9.08, 4.279, 26.987], [5.266, 0.778, 25.461], [6.022, 9.572, 21.301], [9.482, 6.292, 22.26], [1.387, 4.28, 26.942], [6.497, 3.046, 20.847], [9.404, 6.03, 25.177], [3.243, 6.124, 19.269], [7.689, 3.181, 19.951], [5.303, 3.125, 17.985], [5.579, 5.636, 18.322], [1.974, 4.676, 17.174], [6.793, 9.448, 14.099], [8.756, 10.197, 21.295], [2.377, 3.246, 14.636], [7.956, 1.557, 22.794], [3.871, 3.569, 14.8], [5.325, 0.755, 18.884], [0.557, 4.171, 17.378], [10.107, 0.591, 12.532], [0.462, 0.072, 13.592], [7.006, 2.28, 14.42], [4.955, 6.215, 11.984], [0.058, 0.689, 19.77], [2.847, 1.045, 18.05], [3.774, 0.03, 18.752], [6.014, 1.525, 15.15], [2.792, 0.255, 22.78], [6.333, 1.297, 16.686], [6.028, 1.858, 18.118], [10.103, 5.326, 17.573], [7.68, 6.902, 18.554], [3.336, 0.2, 20.237], [10.299, 9.411, 14.49], [5.665, 9.628, 11.408], [4.012, 9.241, 18.119], [9.893, 9.928, 20.301], [6.744, 5.928, 19.212], [9.109, 0.258, 16.313], [4.348, 4.161, 13.477], [0.477, 9.183, 21.128], [0.162, 3.373, 16.075], [7.828, 8.913, 15.098], [2.338, 7.092, 19.992], [5.374, 7.855, 23.265], [9.387, 9.073, 19.162], [0.905, 1.146, 14.668], [9.67, 8.204, 16.585], [9.303, 9.416, 15.775]]}, "structure_after_r2SCAN": {"cell_angstrom": [10.5, 10.5, 32.0], "elements": "O O Si O O Si O Si Si O O O Si O O O O O O O O O O Si O O O O O Si Si O Si Si O O O O Si O O O O Si Si O Si Si Si O O Si Si O Si O O O Si O O O Si O Si O O Si O O O Si O O Hf O O O Hf O Hf O O O O O O Hf O O Hf O O O O O Hf O Hf O Hf O Hf O Hf Hf O Hf Hf Hf O Hf O O Hf O O Hf O Hf O Hf O O O O O O O O Hf Hf O Hf O O O O Hf O Hf O O O O P O O O P O O O P O P O P O O O O P P O O P O O O O O O P P O O O O O P O O O O P", "tags": "101110010000011110111100011001100101111000100010100000101101001000011010121221211211122112111121122211222212222121212122112212211112111222211212111111111111111111111111111111111111111111", "positions_angstrom": [[6.733, 7.42, 11.159], [4.267, 9.809, 8.615], [2.433, 2.915, 10.325], [10.318, 3.321, 13.489], [1.143, 2.872, 11.327], [1.011, 0.326, 6.568], [6.202, 9.382, 6.694], [7.009, 10.398, 11.409], [4.406, 6.244, 7.036], [1.91, 1.123, 5.466], [3.037, 5.492, 7.427], [6.726, 3.792, 5.007], [10.164, 8.204, 6.455], [1.142, 6.509, 9.816], [5.692, 10.456, 14.782], [1.77, 9.965, 13.085], [8.867, 3.258, 11.282], [7.624, 4.59, 7.425], [2.204, 9.539, 10.382], [4.061, 4.421, 15.898], [3.739, 3.699, 10.975], [2.877, 1.437, 9.795], [8.337, 10.475, 7.685], [10.288, 6.881, 8.996], [7.386, 8.302, 8.734], [1.887, 3.866, 9.141], [8.224, 9.575, 10.744], [5.408, 3.419, 7.288], [9.9, 5.67, 7.99], [2.234, 8.9, 11.876], [5.315, 7.914, 11.924], [10.489, 1.35, 7.273], [3.357, 1.663, 5.993], [1.111, 6.266, 11.43], [8.288, 2.269, 6.353], [10.408, 5.25, 11.772], [2.389, 5.54, 12.098], [4.411, 2.08, 14.977], [7.87, 8.069, 10.235], [9.252, 4.658, 5.503], [2.946, 2.609, 7.274], [0.332, 9.541, 5.842], [3.696, 8.317, 12.144], [2.288, 4.052, 7.602], [7.985, 3.82, 6.035], [8.599, 2.178, 8.989], [7.764, 2.677, 10.263], [4.647, 9.438, 7.074], [2.816, 10.418, 9.16], [0.233, 6.815, 5.82], [1.908, 10.267, 7.792], [6.268, 4.406, 8.278], [8.918, 1.454, 7.591], [4.84, 5.424, 5.671], [0.68, 2.751, 14.681], [10.433, 8.205, 8.069], [1.082, 7.762, 12.05], [6.653, 3.771, 9.725], [7.622, 9.087, 7.348], [9.172, 7.123, 10.144], [4.16, 0.255, 6.221], [5.475, 5.844, 8.245], [10.308, 3.634, 11.901], [4.175, 7.852, 6.827], [10.364, 5.351, 6.458], [8.543, 8.26, 6.295], [1.026, 4.237, 6.601], [3.884, 4.968, 12.018], [5.899, 8.258, 13.561], [4.233, 2.712, 5.077], [6.958, 1.436, 10.949], [5.255, 3.833, 5.692], [0.073, 7.692, 23.242], [6.352, 0.936, 26.828], [5.863, 2.662, 22.679], [6.355, 4.435, 26.838], [1.101, 0.934, 26.829], [-0.138, 0.939, 23.25], [2.397, 9.676, 26.46], [3.064, 8.229, 20.518], [6.198, 6.299, 22.627], [9.122, 2.684, 25.069], [7.288, 2.185, 18.695], [7.413, 10.292, 13.042], [0.98, 2.585, 21.458], [8.794, 7.936, 26.881], [6.4, 6.182, 24.876], [2.381, 2.663, 22.892], [4.022, 2.53, 21.983], [6.397, 9.686, 24.871], [1.973, 6.433, 23.034], [2.887, 3.446, 19.353], [2.598, 4.598, 23.152], [5.304, 4.547, 23.278], [6.401, 2.692, 24.874], [1.068, 7.591, 18.943], [3.615, 4.661, 18.041], [1.149, 6.18, 24.876], [2.399, 2.68, 26.462], [6.353, 7.937, 26.83], [7.058, 9.908, 22.613], [10.155, 4.446, 23.166], [7.648, 9.682, 26.455], [3.869, 9.678, 25.069], [-0.265, 0.934, 25.355], [7.65, 2.682, 26.459], [7.759, 7.779, 22.664], [7.649, 6.182, 26.462], [2.398, 6.177, 26.464], [-0.266, 7.932, 25.356], [3.542, 7.93, 26.886], [3.936, 9.525, 21.884], [3.547, 4.428, 26.888], [2.583, 8.331, 23.003], [4.983, 7.93, 25.359], [1.484, 6.398, 21.114], [3.872, 6.18, 25.076], [9.52, 2.644, 22.385], [1.101, 7.929, 26.832], [-0.262, 4.433, 25.359], [7.767, 5.084, 22.403], [0.975, 9.695, 22.826], [8.794, 0.93, 26.88], [9.12, 9.684, 25.063], [6.09, 6.315, 20.531], [3.542, 0.924, 26.882], [1.152, 2.69, 24.875], [5.344, 0.705, 23.254], [9.368, 6.53, 20.334], [8.814, 3.093, 20.485], [9.572, 7.24, 18.478], [4.988, 4.432, 25.363], [0.316, 3.196, 18.428], [1.556, 2.042, 19.51], [7.441, 4.662, 19.111], [3.874, 2.682, 25.075], [1.147, 9.681, 24.872], [8.797, 4.431, 26.882], [4.983, 0.93, 25.356], [5.813, 9.663, 21.222], [9.221, 6.388, 22.217], [1.104, 4.432, 26.837], [6.273, 3.164, 20.728], [9.122, 6.183, 25.072], [3.068, 6.174, 19.202], [7.474, 3.308, 19.846], [5.137, 3.193, 17.881], [5.386, 5.754, 18.176], [1.797, 4.76, 17.1], [6.703, 9.436, 14.072], [8.594, 10.217, 21.258], [2.263, 3.218, 14.579], [7.73, 1.701, 22.662], [3.752, 3.549, 14.746], [5.168, 0.824, 18.747], [0.389, 4.231, 17.305], [10.04, 0.551, 12.496], [0.388, 0.044, 13.564], [6.859, 2.255, 14.251], [4.896, 6.193, 11.94], [-0.189, 0.822, 19.715], [2.655, 1.086, 17.974], [3.615, 0.097, 18.663], [5.908, 1.53, 15.058], [2.545, 0.392, 22.675], [6.276, 1.4, 16.593], [5.882, 1.937, 18.007], [9.912, 5.365, 17.515], [7.49, 7.024, 18.472], [3.206, 0.289, 20.158], [10.226, 9.378, 14.456], [5.616, 9.59, 11.36], [3.848, 9.3, 18.053], [9.708, 10.017, 20.213], [6.529, 6.049, 19.092], [9.017, 0.241, 16.259], [4.267, 4.117, 13.432], [0.354, 9.305, 20.984], [0.033, 3.393, 16.017], [7.749, 8.889, 15.055], [2.163, 7.153, 19.907], [5.093, 7.974, 23.166], [9.211, 9.157, 19.077], [0.798, 1.125, 14.65], [9.575, 8.19, 16.536], [9.212, 9.401, 15.722]]}, "run_times": ["melt and quench of 2 cells with the learned potential PET-MAD, 64 runs (186 atoms): 3,452 to 8,199 s each on 4 vCPUs (AMD EPYC, Intel Xeon).", "r²SCAN relaxation, 126 runs (186 atoms): 158 to 898 s each on 16 vCPUs (AMD EPYC, Intel Xeon).", "HSE06 single point, 4 runs (186 atoms): 742 to 1,096 s each on 16 vCPUs (AMD EPYC)."]}